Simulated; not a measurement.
{"formula": "C14H24F4N4Ti", "space_group": "P-1", "property": "Bader charges", "method": {"name": "r²SCAN+rVV10, with Bader's analysis of the density", "program": "our DFT code", "known_error": "In our tests on over 100 crystals, our DFT code's and VASP's mean charges of an element differed by 0.01 e in the median, and by about 0.3 e at most, in perchlorates, where our DFT code's match a calculation with all the electrons."}, "notes": ["Sites are numbered by element in the order of the structure's list, and are given only where an element's atoms differ by 0.05 e or more.", "A Bader charge is not an oxidation state: in a salt it's usually smaller, and in an alloy it also counts how the atoms share the space.", "Our own script averages the atoms' charges, and gives any maximum of the density on a bond between two like atoms of a non-metal or metalloid to those atoms.", "The remaining notes are on the crystal's structure and ground state.", "In a crystal of molecules, the gap in r²SCAN+rVV10 was typically 35 to 45% narrower than by G₀W₀ in our tests."], "values": {"mean_charges_e": {"N": -1.34, "H": 0.06, "Ti": 2.41, "C": 0.31, "F": -0.71}, "charges_of_unlike_sites_e": {"H1": 0.05, "H2": 0.1, "H3": 0.05, "H4": 0.08, "H5": 0.09, "H6": 0.03, "H7": 0.05, "H8": 0.1, "H9": 0.04, "H10": 0.01, "H11": 0.08, "H12": 0.03, "C1": -0.02, "C2": 0.34, "C3": 0.75, "C4": 0.01, "C5": 0.39, "C6": 0.39, "C7": 0.33}, "mean_basin_volumes_Å3": {"N": 10.9, "H": 6.1, "Ti": 7.0, "C": 9.3, "F": 15.6}}, "structure": {"cell": {"a": 7.898, "b": 8.205, "c": 7.924, "alpha": 115.83, "beta": 98.64, "gamma": 113.68}, "sites": [["N", "2i", 0.353, 0.4898, 0.1859], ["N", "2i", 0.486, 0.3324, 0.2505], ["H", "2i", 0.0478, 0.2686, 0.6114], ["H", "2i", 0.059, 0.4013, 0.0548], ["H", "2i", 0.1167, 0.5323, 0.6892], ["H", "2i", 0.0915, 0.3531, 0.4444], ["H", "2i", 0.1878, 0.0854, 0.6548], ["H", "2i", 0.2222, 0.6759, 0.2504], ["H", "2i", 0.2359, 0.5763, 0.0077], ["H", "2i", 0.372, 0.0454, 0.2299], ["H", "2i", 0.4103, 0.1642, 0.8356], ["H", "2i", 0.3758, 0.0516, 0.576], ["H", "2i", 0.4054, 0.8736, 0.8212], ["H", "2i", 0.3886, 0.7451, 0.568], ["Ti", "1a", 0, 0, 0], ["C", "2i", 0.1418, 0.4036, 0.6042], ["C", "2i", 0.2089, 0.5389, 0.1209], ["C", "2i", 0.305, 0.3051, 0.172], ["C", "2i", 0.3493, 0.1572, 0.6976], ["C", "2i", 0.3555, 0.4717, 0.6907], ["C", "2i", 0.4408, 0.3707, 0.7313], ["C", "2i", 0.517, 0.1791, 0.2731], ["F", "2i", 0.049, 0.9573, 0.2084], ["F", "2i", 0.1222, 0.8555, 0.882]], "relaxed_in": "r²SCAN+rVV10", "starting_structure": "a measured one from the Crystallography Open Database"}, "ground_state": {"method": "r²SCAN+rVV10", "program": "our DFT code", "energy_above_hull_meV_per_atom": 143, "magnetic_order": "none"}, "notes_on_the_results": {"notes": ["The remaining notes are on the crystal's structure and ground state.", "Its volume ends 7% smaller than in the measured structure from which it began. The calculation leaves out thermal and zero-point expansion."]}, "run_times": {"this_property": ["Our DFT code, r²SCAN+rVV10 single point with Bader charges (47 atoms, 120 k-points): 30 s on 16 vCPUs (Intel Xeon)."]}}